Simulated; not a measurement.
{"formula": "MgZr4Se8", "space_group": "C2/m", "property": "Bader charges", "method": {"name": "r²SCAN, with Bader's analysis of the density", "program": "our DFT code", "known_error": "In our tests on over 100 crystals, our DFT code's and VASP's mean charges of an element differed by 0.01 e in the median, and by about 0.3 e at most, in perchlorates, where our DFT code's match a calculation with all the electrons."}, "notes": ["Sites are numbered by element in the order of the structure's list, and are given only where an element's atoms differ by 0.05 e or more.", "A Bader charge is not an oxidation state: in a salt it's usually smaller, and in an alloy it also counts how the atoms share the space.", "Our own script averages the atoms' charges, and gives any maximum of the density on a bond between two like atoms of a non-metal or metalloid to those atoms.", "Electrons between the atoms, as in an electride, count as an atom's unless the density has a maximum there."], "structure": {"cell": {"a": 13.04, "b": 7.549, "c": 9.178, "beta": 134.71}, "sites": [["Mg", "2a", 0, 0, 0], ["Zr", "4h", 0, 0.2588, 0.5], ["Zr", "4i", 0.2603, 0, 0.5144], ["Se", "4i", 0.0343, 0, 0.7393], ["Se", "4i", 0.4562, 0, 0.247], ["Se", "8j", 0.2094, 0.2471, 0.2494]], "relaxed_in": "r²SCAN", "starting_structure": "a calculated one from the Alexandria database"}, "values": {"mean_charges_e": {"Mg": 1.68, "Zr": 1.92, "Se": -1.17}, "charges_of_unlike_sites_e": {"Se1": -1.21, "Se2": -1.05, "Se3": -1.21}, "mean_basin_volumes_Å3": {"Mg": 6.1, "Zr": 13.8, "Se": 32.5}}, "ground_state": {"method": "r²SCAN", "program": "our DFT code", "energy_above_hull_meV_per_atom": 6, "magnetic_order": "none"}, "run_times": {"this_property": ["Our DFT code, r²SCAN single point with Bader charges (13 atoms, 288 k-points): 22 s on 16 vCPUs (AMD EPYC)."]}}